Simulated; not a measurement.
{"formula": "Ca2YSbO6", "space_group": "R-3", "property": "Mössbauer parameters", "of": {"nucleus": "121Sb"}, "method": {"name": "r²SCAN", "program": "dft", "known_error": "In our tests its isomer shifts missed 16 measured ones by 0.5 mm/s on average, and its quadrupole couplings missed 83 measured ones of various elements, three of them Sb's, by 10% in the median."}, "notes": ["The parameters are for atoms at rest. Velocities are for the γ ray of 37.13 keV. The coupling is eQVzz, for the ground level's tabulated quadrupole moment Q of −543 mb (Stone, IAEA, INDC(NDS)-0833, 2021).", "The isomer shift is against InSb, from the density at the nucleus by a straight line that is fitted to the measured shifts of 16 sites. In our tests that line put InSb itself at +0.47 mm/s, and not at zero. How well it ranks similar crystals hasn't been tested.", "Spin–orbit coupling is left out, which can move the gradients at and beside Sb. In our tests it moved some heavy elements' by next to nothing, and Bi's in Bi₂Se₃ by over half.", "The remaining notes are on the crystal's structure and ground state.", "The gap in r²SCAN is typically 20 to 30% too narrow, by our tests."], "values": {"sites": {"Sb": {"isomer_shift_mm_per_s": 8.45, "quadrupole_coupling_mm_per_s": 0.72, "Vzz_1e21_V_per_m2": -1.65, "asymmetry": 0, "Vzz_axis": "along c"}}}, "structure": {"cell": {"a": 5.765, "c": 13.951}, "sites": [["Ca", "6c", 0, 0, 0.2703], ["Y", "3a", 0, 0, 0], ["Sb", "3b", 0, 0, 0.5], ["O", "18f", 0.0331, 0.416, 0.2506]], "relaxed_in": "r²SCAN", "starting_structure": "a calculated one, made by putting other elements into a structure from the Materials Project or the Crystallography Open Database and relaxing it with the learned potential PET-OMat"}, "ground_state": {"method": "r²SCAN", "program": "dft", "energy_above_hull_meV_per_atom": 26, "magnetic_order": "none"}, "notes_on_the_results": {"notes": ["By Löwdin's projections, Sb's valence shell holds 0.96 s and 1.80 p electrons, of which the p orbital along the axis of Vzz holds 0.61 electrons, and the two across it 0.60 each on average. These counts move charge from anions to cations, so they compare only between sites with like neighbours, and to about 0.03 electron. In our tests an imbalance of under 0.2 electron followed the gradient poorly. In a few test crystals an s electron was worth about −19 mm/s of shift, and a p electron +1.", "The remaining notes are on the crystal's structure and ground state.", "The crystal lies 26 meV per atom above another structure of this formula, one from our own calculations in space group P2_1/c."]}, "run_times": {"this_property": ["r²SCAN single point with electric field gradients (10 atoms, 7×7×7 k-mesh): 10 s on 4 vCPUs (AMD EPYC).", "r²SCAN single point (10 atoms, 7×7×7 k-mesh): 10 s on 4 vCPUs (AMD EPYC).", "Together these used 80 vCPU-seconds."]}}